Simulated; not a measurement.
{"formula": "AgPSe2", "space_group": "P2_12_12_1", "property": "spin–orbit splittings at the band edges", "method": {"name": "r²SCAN with spin–orbit coupling", "program": "dft", "known_error": "In our tests on 11 semiconductors with no atom heavier than tellurium, r²SCAN's split-off energies were typically 5% under the measured ones (in Carrier and Wei, arXiv:cond-mat/0403409), while its gaps are usually too narrow, and its spin splittings have had only one test against measurement (Sakano et al., arXiv:1205.3005)."}, "notes": ["The bands, and so the gap, were made self-consistent with spin–orbit coupling, with no atom moved.", "Coordinates of k are in the reciprocal axes of the conventional cell.", "The remaining notes are on the crystal's structure and ground state.", "r²SCAN+rVV10 puts Cu's and Ag's filled d levels too high, so such a compound's gap is typically 0.6 to 1.1 eV too narrow, and can close."], "caution": "The crystal's structure or ground state is in some doubt; see the notes after the results.", "values": {"r²SCAN_gap_without_the_coupling_eV": 1.37, "r²SCAN_gap_with_the_coupling_eV": 1.33, "valence_top_at": "near k = (0.42, 0, 0)", "conduction_bottom_at": "near k = (0, 0.04, 0)", "valence_spin_splitting_meV": 5, "conduction_spin_splitting_meV": 5, "conduction_spin_splitting_coefficient_α_eV_Å": 0.09}, "structure": {"cell": {"a": 4.744, "b": 6.946, "c": 12.394}, "sites": [["Ag", "4a", 0.0852, 0.0732, 0.3229], ["P", "4a", -0.0296, 0.8025, 0.6015], ["Se", "4a", 0.1618, 0.047, 1.0067], ["Se", "4a", 0.1666, 0.632, 0.7378]], "relaxed_in": "r²SCAN+rVV10", "starting_structure": "a calculated one from the Alexandria database"}, "ground_state": {"method": "r²SCAN+rVV10", "program": "dft", "energy_above_hull_meV_per_atom": 117, "magnetic_order": "none"}, "notes_on_the_results": {"notes": ["Without the coupling, neither edge is a threefold level that lies clear of the other bands, so no split-off energy is given.", "Spins at the valence edge: the band's two branches lie 5.0 meV apart. The edge lies 0.110 Å⁻¹ from the zone-boundary point k = (0.5, 0, 0), where time reversal makes them meet, and 50 meV higher than the band there. That is more than the splitting, so the edge has been moved by something else, and no linear coefficient describes it.", "Spins at the conduction edge: the band's two branches lie 4.5 meV apart. The edge lies 0.038 Å⁻¹ from Γ, where time reversal makes them meet, and under 1 meV lower than the band there. Near Γ they part by 2αk, with a linear coefficient α of 0.09 eV Å along [0 0 1], 0.06 along [0 1 0], and next to nothing at right angles to both. The spins keep mostly to one axis, along [0 0 1]. Their component along it makes up 99% of their squared length, with each direction of k weighted by its splitting squared. But the spin–orbit field that splits the branches keeps less to one axis than the spins do, since they follow it more fully along some axes than along others. The field's share, which is the largest α² over the sum of α² along α's three principal axes, is 68%, and counts as the overall share. Rashba's pattern makes up 0% of the spins' squared length, with the same weights.", "The remaining notes are on the crystal's structure and ground state.", "The crystal's relaxation moved far from the starting structure."]}, "run_times": {"this_property": ["r²SCAN single point, 2 runs (16 atoms): 12 s (24 k-points) and 35 s (96 k-points) on 4 vCPUs (AMD EPYC).", "r²SCAN single point with band energies (16 atoms, 24 k-points, bands at 48 k-points): 16 s on 16 vCPUs (AMD EPYC).", "r²SCAN single point with band energies, 3 runs (16 atoms, 24 k-points): from 22 s (bands at 7 k-points) to 26 s (bands at 23 k-points) on 4 vCPUs (AMD EPYC), summing to 72 s.", "r²SCAN+SOC single point with band energies (16 atoms, 24 k-points, with a search for the band edges over many further k-points): 2.5 min on 16 vCPUs (AMD EPYC).", "Together these used 52 vCPU-minutes."]}}